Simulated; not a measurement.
{"formula": "Y2Si2O7", "space_group": "P2_1/c", "property": "relaxed structure and formation energy", "method": {"name": "r²SCAN", "program": "dft", "known_error": "On oxides and halides in our tests, it missed measured formation enthalpies by 0.07 eV per atom and volumes by 1% on average. Its competing phases and elements may have used one too. Put on one zero, their energies agreed within 0.13 meV per atom in nine of ten, but about one magnetic run in fifty ended in another state."}, "notes": ["A learned potential took the relaxation's first steps, and DFT finished it. No distortion of lower symmetry was looked for, except any that an order of spins or orbitals brings, so the crystal may be unstable against one.", "The hull is built from a list of measured and predicted phases of these elements, in the same method. Most of those were relaxed by a learned potential and then loosely by DFT, which in a few left the potential's cell as it was.", "In our tests the cohesive energies of 22 transition metals missed by 0.4 eV per atom on average, and a compound carries its elements' errors in proportion.", "A label such as O1 counts that element's sites, in the structure's order.", "The formation energy is relative to hcp Y (ferromagnetic in r²SCAN, unlike the real metal; the moments lower that metal by about 40 meV per Y atom), diamond Si and O₂ molecules.", "The gap in r²SCAN is typically 20 to 30% too narrow, by our tests."], "structure": {"cell": {"a": 4.701, "b": 10.852, "c": 5.595, "beta": 96.09}, "sites": [["Y", "4e", 0.388, 0.1507, 0.5927], ["Si", "4e", 0.1405, 0.6118, 0.3566], ["O", "2a", 0, 0, 0], ["O", "4e", 0.1178, 0.2019, 0.2512], ["O", "4e", 0.2946, 0.5513, 0.135], ["O", "4e", 0.3771, 0.6823, 0.5399]], "relaxed_in": "r²SCAN", "before_relaxation": {"source": "a calculated one from the Materials Project", "space_group": "P2_1/c", "cell": {"a": 4.707, "b": 10.842, "c": 5.585, "beta": 96}, "sites": [["Y", "4e", 0.3897, 0.1506, 0.5947], ["Si", "4e", 0.1387, 0.6121, 0.3556], ["O", "2a", 0, 0, 0], ["O", "4e", 0.12, 0.2017, 0.2529], ["O", "4e", 0.2941, 0.5513, 0.1343], ["O", "4e", 0.3745, 0.6829, 0.5392]]}}, "values": {"formation_energy_eV_per_atom": -3.505, "energy_above_hull_meV_per_atom": 0, "cohesive_energy_eV_per_atom": 6.91, "band_gap_eV": 5.62, "gap_is_direct": false, "least_direct_gap_eV": 5.68, "density_g_per_cm3": 4.05, "volume_Å3_per_atom": 12.9, "magnetic_order": "none", "dimensions_of_bonding": 3, "is_polar": false, "nearest_neighbours_Å": {"Si–O": 1.62, "Y–O": 2.25}, "neighbours": {"Y": "6 O at 2.25 to 2.33 Å", "Si": "4 O (2 at 1.62, 1 at 1.63 and 1 at 1.64 Å) [SiO₄ tetrahedron]", "O1": "2 Si at 1.63 Å (180° apart)", "O2": "1 Si at 1.62 Å and 2 Y at 2.25 and 2.28 Å", "O3": "1 Si at 1.64 Å and 2 Y at 2.25 and 2.33 Å", "O4": "1 Si at 1.62 Å and 2 Y at 2.25 and 2.29 Å"}, "shortest_distances_of_other_pairs_Å": {"Si–Si": 3.26, "Y–Si": 3.37, "Y–Y": 3.53}, "lowest_mixture_of_other_formulas": [{"formula": "Y2SiO5", "space_group": "C2/c", "share_of_atoms": 0.727, "formation_energy_eV_per_atom": -3.656, "structure_is_from": "the Materials Project"}, {"formula": "SiO2", "space_group": "P3_221", "share_of_atoms": 0.273, "formation_energy_eV_per_atom": -3.021, "structure_is_from": "the Materials Project"}], "energy_above_that_mixture_meV_per_atom": -22}, "measured": ["Measured: density 4.04 g/cm³ (γ, theoretical (X-ray) density).", "Measured: density 4.04 g/cm³ (γ, theoretical density).", "Measured on Y2Si2O7 (C2/m): volume 12.92 Å³/atom (280 K, diffraction).", "Measured on Y2Si2O7 (C2/m): volume 12.91 Å³/atom (100 K, diffraction)."], "notes_on_the_results": {"notes": ["Through its 6 O, Y shares edges with 3 Y, and corners with 6 Si. Through its 4 O, Si shares corners with 6 Y and 1 Si (Si–O–Si 180°).", "Another structure of this formula, a measured one (COD 2013549) in space group C2/m, lies 1 meV per atom below the crystal, which counts as a tie, and has nearly the same volume.", "The relaxed crystal is itself among the listed phases, one from the Materials Project, and the Materials Project or the COD lists a sample in its space group.", "No moments survive from a start with parallel spins.", "The band gap is indirect, from the zone-boundary point k = (0.5, 0, 0) to Γ. The least direct gap lies at Γ. Here k is in the reciprocal axes of the conventional cell."]}, "run_times": {"relaxation_and_ground_state": ["r²SCAN single point, 2 runs (22 atoms): 16 s (40 k-points, spin-polarised) and 22 s (144 k-points) on 4 vCPUs (Intel Xeon 6975P-C).", "r²SCAN relaxation (22 atoms, 40 k-points, 4 steps): 11 s on 4 vCPUs (Intel Xeon 6975P-C).", "r²SCAN single point with band energies (22 atoms, 40 k-points, bands at 88 k-points): 3 s on one H100 GPU.", "r²SCAN single point with band energies (22 atoms, 40 k-points, bands at 19 k-points): 9 s on 16 vCPUs (Intel Xeon).", "Together these used 5.7 vCPU-minutes and 3 s of an H100."]}}